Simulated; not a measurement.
{"formula": "MgAu4", "space_group": "I4/m", "property": "electric field gradients and quadrupole couplings", "method": {"name": "r²SCAN", "program": "dft", "known_error": "These runs use's own PAW data, which differ from the ground state's."}, "notes": ["The gradients are for atoms at rest. Vzz is the tensor's principal value of largest size. A coupling is the size of eQVzz/h, for the isotope's tabulated quadrupole moment Q (Stone, IAEA, INDC(NDS)-0833, 2021).", "Spin–orbit coupling is left out, which can move the gradients at and beside Au. In our tests it moved some heavy elements' by next to nothing, and Bi's in Bi₂Se₃ by over half."], "caution": "Some of these results are doubtful; see the notes after them.", "values": {"sites": {"Mg": {"Vzz_1e21_V_per_m2": -0.1, "asymmetry": 0.0, "isotope": "25Mg", "quadrupole_coupling_size_MHz": 0.473, "highest_NQR_line_MHz": 0.142}, "Au": {"Vzz_1e21_V_per_m2": -5.53, "asymmetry": 0.91, "Vzz_axis": "at right angles to c", "isotope": "197Au", "quadrupole_coupling_size_MHz": 73.1, "highest_NQR_line_MHz": 41.3}}}, "structure": {"cell": {"a": 6.511, "c": 4.098}, "sites": [["Mg", "2a", 0, 0, 0], ["Au", "8h", 0.2025, 0.3979, 0]], "relaxed_in": "r²SCAN", "starting_structure": "a calculated one from the Alexandria database"}, "ground_state": {"method": "r²SCAN", "program": "dft", "energy_above_hull_meV_per_atom": 4, "magnetic_order": "none"}, "notes_on_the_results": {"notes": ["By Löwdin's projections in the DFT code, Au's d orbitals hold 9.79 electrons, and dxy + dx²−y² − (dxz + dyz)/2 − dz² is +0.01, with z along the axis of Vzz. These counts move charge from anions to cations, so they compare only between sites with like neighbours, and to about 0.03 electron. A positive imbalance makes Vzz more positive, but uneven p orbitals, which aren't counted, often outweigh it.", "The gradient at Au is less sure than the known error says. Those of linear gold(I) were 11 to 38% too small, and those of square-planar gold(III) up to 1.9 mm/s off, most of all where the measured one is near zero.", "At Mg, a coarser mesh of k-points may change the gradient by up to a quarter, or by 0.04 × 10²¹ V/m² where it is small.", "Where the asymmetry is near 1, Vzz's sign and axis say little."]}, "run_times": {"this_property": ["r²SCAN single point with electric field gradients (5 atoms, 4,860 k-points): 98 s on 4 vCPUs (Intel Xeon).", "r²SCAN single point with electric field gradients on a coarser k-mesh as a check (5 atoms, 2,592 k-points): 21 s on 4 vCPUs (Intel Xeon).", "r²SCAN single point (5 atoms, 1,215 k-points): 22 s on 4 vCPUs (AMD EPYC).", "Together these used 9.4 vCPU-minutes."]}}